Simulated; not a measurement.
{"formula": "Ba2Cu3Si5", "space_group": "Ibam", "property": "relaxed structure and formation energy", "method": {"name": "r²SCAN", "program": "dft", "known_error": "On alloys and other crystals with few anions or none in our tests, it missed measured formation enthalpies by 0.05 eV per atom and volumes by 1.5% on average. Its competing phases and elements may have used any of our builds. Put on one zero, their energies agreed within 0.13 meV per atom in nine of ten, but about one magnetic run in fifty ended in another state."}, "notes": ["The hull is built from a list of measured and predicted phases of these elements, in the same method. Most of those were relaxed by a learned potential and then loosely by DFT, which in a few left the potential's cell as it was.", "In our tests the cohesive energies of 22 transition metals missed by 0.4 eV per atom on average, and a compound carries its elements' errors in proportion.", "The states at the Fermi level are averaged over about 0.1 eV.", "A label such as Cu1 counts that element's sites, in the structure's order.", "The formation energy is relative to bcc Ba, fcc Cu and diamond Si.", "Our list of phases has no other structure of this formula, so none was compared."], "values": {"formation_energy_eV_per_atom": -0.26, "energy_above_hull_meV_per_atom": 81, "cohesive_energy_eV_per_atom": 4.17, "band_gap_eV": 0.0, "states_at_fermi_level_per_eV_per_atom": 0.2, "unenhanced_sommerfeld_coefficient_mJ_per_K2_per_mol_of_atoms": 0.48, "density_g_per_cm3": 5.29, "volume_Å3_per_atom": 19.02, "magnetic_order": "none", "dimensions_of_bonding": 3, "is_polar": false, "nearest_neighbours_Å": {"Cu–Si": 2.46, "Si–Si": 2.47, "Ba–Si": 3.28}, "neighbours": {"Ba": "10 Si at 3.28 to 3.38 Å and 6 Cu at 3.31 to 3.39 Å [1 more Si at 3.95 Å]", "Cu1": "6 Si (4 at 2.50 and 2 at 2.97 Å), 2 Cu at 3.00 Å and 4 Ba at 3.39 Å", "Cu2": "5 Si (2 at 2.46, 2 at 2.47 and 1 at 2.71 Å) and 4 Ba (2 at 3.31, 1 at 3.34 and 1 at 3.37 Å)", "Si1": "4 Cu at 2.47 Å, 4 Si (2 at 3.00 and 2 at 3.11 Å) and 4 Ba at 3.34 Å", "Si2": "3 Cu (2 at 2.46 and 1 at 2.97 Å), 2 Si at 2.47 Å and 4 Ba (2 at 3.37 and 2 at 3.38 Å) [3 more Si at 3.00 to 3.11 Å]", "Si3": "2 Si at 2.47 Å, 3 Cu (2 at 2.50 and 1 at 2.71 Å) and 4 Ba (2 at 3.28, 1 at 3.29 and 1 at 3.32 Å) [1 more Ba at 3.95 Å]"}, "lowest_mixture_of_other_formulas": [{"formula": "Ba2CuSi3", "space_group": "Fddd", "share_of_atoms": 0.409, "formation_energy_eV_per_atom": -0.499, "structure_is_by_analogy": true}, {"formula": "BaCu9Si4", "space_group": "I4/mcm", "share_of_atoms": 0.312, "formation_energy_eV_per_atom": -0.218, "structure_is_from": "the Materials Project"}, {"formula": "Ba4Cu3Si20", "space_group": "Pm-3n", "share_of_atoms": 0.278, "formation_energy_eV_per_atom": -0.246, "structure_is_from": "the Materials Project"}], "energy_above_that_mixture_meV_per_atom": 81}, "structure": {"cell": {"a": 10.423, "b": 12.151, "c": 6.007}, "sites": [["Ba", "8j", 0.2467, 0.3761, 0], ["Cu", "4a", 0, 0, 0.25], ["Cu", "8j", 0.1142, 0.6288, 0], ["Si", "4b", 0.5, 0, 0.25], ["Si", "8g", 0, 0.2443, 0.25], ["Si", "8j", 0.1257, 0.1238, 0]], "relaxed_in": "r²SCAN", "before_relaxation": {"source": "a guess, made by putting other elements into a known structure and scaling its cell", "space_group": "C2/c", "cell": {"a": 12.135, "b": 11.844, "c": 5.901, "beta": 118.43}, "sites": [["Ba", "8f", 0.2464, 0.1244, 0.2451], ["Cu", "4e", 0, 0.504, 0.25], ["Cu", "8f", 0.1301, 0.1297, 0.634], ["Si", "4e", 0, 0.003, 0.25], ["Si", "4e", 0, 0.2525, 0.25], ["Si", "4e", 0, 0.741, 0.25], ["Si", "8f", 0.1397, 0.38, 0.1442]]}}, "notes_on_the_results": {"notes": ["DFT reaches this structure both by itself and after a learned potential has taken the relaxation's first steps. No distortion of lower symmetry was looked for, except any that an order of spins or orbitals brings, so the crystal may be unstable against one.", "The crystal's relaxation began in space group C2/c with 20 atoms in the primitive cell, and ended within 0.03 Å of the higher symmetry of space group Ibam.", "No lower state came from starting with parallel spins.", "Its electrons could fill whole bands, but these overlap the next by at least 1.16 eV."]}, "run_times": {"relaxation_and_ground_state": ["The learned potential PET-MAD, first guess at the structure, which DFT may not use (20 atoms): 13 s on 4 vCPUs (AMD EPYC).", "r²SCAN single point, 2 runs (20 atoms, 32 k-points, spin-polarised): 22 to 24 s each on 4 vCPUs (AMD EPYC).", "r²SCAN single point, 3 runs (20 atoms, 90 k-points, light settings): from 5 s to 14 s (spin-polarised) on 16 vCPUs, summing to 31 s.", "r²SCAN relaxation, 3 runs (20 atoms): from 12 s (45 k-points, 5 steps) to 23 s (120 k-points, 7 steps) on 16 vCPUs (AMD EPYC), summing to 56 s.", "r²SCAN single point with band energies (20 atoms, 144 k-points, bands at 188 k-points): 41 s on 16 vCPUs (AMD EPYC).", "Together these used 38 vCPU-minutes."]}}